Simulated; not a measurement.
{"formula": "Ca2Co3Ga9", "space_group": "C2/c", "property": "plasma frequency and Fermi velocity", "method": {"name": "r²SCAN", "program": "The DFT code and BoltzTraP2 26.3.1", "known_error": "In our tests on 28 metals, its plasma frequencies missed the measured ones by 13% in the median and were mostly too high, most of all in the magnets Fe and FeSn, at 1.7 and 2.6 times the measured."}, "notes": ["BoltzTraP2 interpolated the bands from 2769 irreducible k-points. The sums over the Fermi surface are at 300 K, without spin–orbit coupling. The plasma frequency is Drude's, unscreened. All electrons are taken to have one mean free path λ, which isn't calculated. Correlations that make electrons heavier are left out.", "The remaining notes are on the crystal's structure and ground state.", "r²SCAN puts the magnetic metals Cr, Fe and Co too low in energy beside many of their compounds, so one that has been made can seem unstable, most of all where that element is among its competing phases."], "values": {"plasma_frequency_eV": 2.86, "rms_fermi_velocity_1e5_m_per_s": 3.53, "resistivity_times_mean_free_path_1e-16_ohm_m2": 23.5, "lowest_plasma_frequency_eV": 1.59, "highest_plasma_frequency_eV": 3.47, "resistivity_times_mean_free_path_along_best_axis_1e-16_ohm_m2": 17.2, "resistivity_times_mean_free_path_along_worst_axis_1e-16_ohm_m2": 61.8}, "structure": {"cell": {"a": 12.603, "b": 7.245, "c": 10.483, "beta": 113.64}, "sites": [["Ca", "8f", 0.1675, 0.083, 0.2502], ["Co", "4c", 0.25, 0.25, 0], ["Co", "8f", 0.086, 0.2428, 0.5005], ["Ga", "4e", 0, 0.3689, 0.25], ["Ga", "8f", 0.0623, 0.0885, 0.9363], ["Ga", "8f", 0.1, 0.4183, 0.0571], ["Ga", "8f", 0.1057, 0.311, 0.7491], ["Ga", "8f", 0.2257, 0.4194, 0.4361]], "relaxed_in": "r²SCAN", "starting_structure": "a calculated one from the Alexandria database"}, "ground_state": {"method": "r²SCAN", "program": "dft", "energy_above_hull_meV_per_atom": 35, "magnetic_order": "none"}, "notes_on_the_results": {"notes": ["The plasma frequency is 3.47 eV at 4° from a, 3.15 along b and 1.59 at 4° from the normal to the ab plane, with a root mean square of 2.86. On their own k-mesh, these sums have 0.39 states per eV and atom at the Fermi level.", "The resistivity times λ is 17.2 × 10⁻¹⁶ Ω m² at 2° from a, 18.7 along b and 61.8 at 2° from the normal to the ab plane, with a harmonic mean of 23.5."]}, "run_times": {"this_property": ["r²SCAN single point with band energies, 13 runs (28 atoms, 98 k-points): from 45 s (bands at 57 k-points) to 5.2 min (bands at 692 k-points) on 16 vCPUs, summing to 36 min.", "BoltzTraP2, band interpolation and Boltzmann transport, 5 runs (28 atoms): from 3 s (9 bands, 57 irreducible k-points) to 36 s (9 bands, 2,769 irreducible k-points) on 4 vCPUs (AMD EPYC), summing to 54 s.", "Together these used 9.6 vCPU-hours."]}}